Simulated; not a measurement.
{"formula": "Sr6CaZr(BO3)6", "space_group": "R-3", "property": "point defect", "of": {"defect": "interstitial H"}, "method": {"name": "HSE06 supercell at one k-point, with the atoms held where r²SCAN left them after a search in PBEsol, and corrected for its size", "program": "VASP 6.6.1, with our DFT code for the band gap and the permittivities, and pydefect 0.10.1 for the correction", "known_error": "Hydrogen's levels were 0.09 eV from measured ones on average in eight semiconductors, though in wide gaps it came out deep where a shallow state is also seen."}, "notes": ["Charges from +1 to −1 were calculated, in a supercell of 128 atoms whose images lie 12.3 Å apart. There, at one mean-value k-point, away from Γ, VASP relaxed eleven defect structures with PBEsol, and then, with r²SCAN, the best at each charge that the defect held. A relaxation stops, often at its first step in the second functional, once it is predicted to gain under 4 meV more in the first or 8 meV in the second, and that gain is counted. One that runs out of steps may have up to 50 meV left. The size correction (after Kumagai and Oba) uses a static permittivity of 11.7 to 12.0 by axis.", "Only its likeliest places were calculated, so a lower one may have been missed. Only the nearest neighbours are listed, so longer bonds may be left out.", "The remaining notes are on the crystal's structure and ground state.", "The gap in r²SCAN is typically 20 to 30% too narrow, by our tests."], "caution": "Some of these results are doubtful; see the notes after them.", "structure": {"cell": {"a": 12.298, "c": 9.349}, "sites": [["Sr", "18f", 0.0365, 0.4664, 0.3133], ["Ca", "3a", 0, 0, 0], ["Zr", "3b", 0, 0, 0.5], ["B", "18f", 0.0598, 0.1968, 0.2371], ["O", "18f", 0.006, 0.264, 0.1906], ["O", "18f", 0.0353, 0.8673, 0.1531], ["O", "18f", 0.0449, 0.1601, 0.3819]], "relaxed_in": "r²SCAN", "starting_structure": "a calculated one from the Materials Cloud three-dimensional crystals database, as copied in the data set Massive Atomic Diversity"}, "values": {"host_band_gap_eV": 6.08, "stable_charges": [1, -1], "transition_levels": [{"charges": "+1/-1", "above_valence_band_eV": 3.78, "below_conduction_band_eV": 2.3}]}, "ground_state": {"method": "r²SCAN", "program": "our DFT code", "energy_above_hull_meV_per_atom": 0, "magnetic_order": "none"}, "notes_on_the_results": {"notes": ["VASP then ran HSE06 on three of the defect's structures and on the perfect cell, with the atoms held. Those are the states that were stable in r²SCAN or might become so, and the hybrid hasn't tested any other charge. The valence-band top is the perfect cell's highest level, moved by r²SCAN's step from its k-point to the true top, and the gap of 6.1 eV is HSE06's by our DFT code.", "As the Fermi level rises through the gap, the defect's charge goes from +1 to −1. (+1/−1) lies 3.78 eV above the valence-band top and 2.30 eV below the conduction-band bottom. It takes more than one electron at once (negative U), and there the charge 0 lies 1.43 eV higher.", "Counting from the valence-band top, the study from r²SCAN's energies, in the same gap, has (+1/−1) at 3.70 eV.", "At a charge of +1, it has 1 O at 1.01 Å. At a charge of −1, it has 1 B at 1.29 Å.", "HSE06 often makes so wide a gap too narrow, by a few tenths of an eV or, in the widest, by over 2 eV, so levels may lie further from one edge or both than is given, and one just inside the true gap may be missed."]}, "run_times": {"this_property": ["Our DFT code, r²SCAN single point (32 atoms, 3×3×3 k-mesh): 9 s on 4 vCPUs (Intel Xeon 6975P-C).", "Our DFT code, HSE06 single point with band energies (32 atoms, 3×3×3 k-mesh, bands at 1 k-point): 1.8 min on 16 vCPUs (AMD EPYC).", "Our DFT code, r²SCAN single point with band energies (32 atoms, 54 k-points, bands at 4 k-points): 10 s on 16 vCPUs (AMD EPYC).", "Our DFT code, r²SCAN DFPT Γ-point phonons, permittivity and Born charges with their ground state (32 atoms, 3×3×3 k-mesh, further k-points of its own for the field's response): 59 s on 16 vCPUs (AMD EPYC).", "pydefect, finite-size charge corrections, 13 runs: 2 to 3 s each on 4 vCPUs, summing to 33 s.", "Its runs, timed or not, include those on the perfect crystal, and the semilocal search for the defect's structures."]}}